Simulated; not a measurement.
{"film": "amorphous SiOCN with 11% H", "gas": "HCl", "bond": "Si–C", "reaction": "Si–C + HCl → Si–Cl + H–C", "method": "Plane-wave PAW DFT in VASP 6.6.1, at Γ, in fixed periodic cells with one molecule and no spin. The learned potential PET-MAD, with D3(BJ), proposed paths from each bond's roomiest sides, chose the bonds that DFT repeats, and chose the optimiser's steps. r²SCAN+rVV10 converged every minimum and saddle on its own forces at 400 eV, and relaxed down both sides of each saddle. Vibrations, and the energies that an outcome or a doubt quotes, are also at those settings. The other energies are single points at those structures, at 600 eV and with harder PAW datasets for most non-metals, in r²SCAN+rVV10, r²SCAN, rev-vdW-DF2 and PBE0-D3(BJ), of which the last three may prefer other structures. The top and the products were also tried as a triplet and with opposed spins, in r²SCAN+rVV10.", "cells": "The film is modelled by 5 periodic cells, with no surface, which were chosen from 12 for a low energy and a wide gap. Each was built from chosen groups, with no dangling bond, by Wooten, Winer and Weaire's bond switching on our own rough springs, at a chosen 2.25 g/cm³, so its chemistry is assumed, and a deposited film has more defects. The learned potential PET-MAD-S 1.6 then relaxed each, with or without a brief anneal, and kept whichever of 40 or more local disturbances lowered it, and r²SCAN+rVV10 relaxed it to zero stress. This record uses 3 of them, with their atoms relaxed again in VASP.", "atoms_in_a_cell": {"Si": 40, "O": 40, "N": 18, "C": 10, "H": 14}, "check_against_measurements": "These reactions missed our check against the literature, which is thin, and covers only H₂O and H₂ at Si–O, Ge–O, Si–Si and Si–N. With zero-point energies, r²SCAN+rVV10's lowest energies of reaction were 0.5 to 1.6 eV under four measured enthalpies, in silica, a sodium silicate and amorphous silicon, with one sign right. That mean error of 1.1 eV, or 530% of their size, misses both our first mark of 35% and the looser 0.3 eV that replaced it. Looking afterwards, we found each measured value between our lowest and typical ones, so these quickly made cells' most strained bonds are probably weaker than those that such measurements see. Only two of three measured orders were right, as H₂ came out harder to free from silicon than from its nitride. Two barriers met their mark of 25% on average, which says little: H₂'s release from silicon was 36% too high, and SiO₂'s typical barrier for H₂O matched a value that a model only extrapolates from the growth of cracks.", "known_errors": "In 14 such reactions of small molecules, all four functionals put the top too low against CCSD(T), by 0.16 to 0.23 eV on average (12 to 18%). So their agreement doesn't bound the error, and a rate may be 10³ to 10⁴ times too high at 25 °C, though tunnelling would raise the true one. Their energies of reaction were 0.03 to 0.05 eV off (4 to 8%). At 26 bonds in films, none of them a sulphide or selenide, our second DFT code agreed in r²SCAN+rVV10 to about 0.01 eV (1 to 2%). So did a 2×2×2 mesh, but for In₂O₃ and silicon's Si–Si, where it was 0.05 to 0.08 eV higher (3 to 13%). The search can miss the molecule's lowest pose near a bond, which leaves a barrier too low. The rest is by the learned potential. In a cell twice as wide, tops moved by 0.05 eV on average (3%) and products by 0.08 eV (13%), mostly down. The choice of random bonds leaves a typical value unsure by about 0.2 eV (11% of a top, and 27% of an energy of reaction), and a lowest value depends on these cells' few most strained bonds. In eight cases of silicon's compounds with no metal, a search with twice the effort moved no lowest or median top or energy of reaction by over 0.07 eV (7% of their mean size).", "definitions": "The molecule H–Y splits across one of the film's bonds M–X, to give M–Y and X–H. Here M is Si, X is C, and Y is the molecule's Cl. Energies over the free gas include the strain of making room in a cell of fixed volume, which a surface would spare, and which can outweigh the bonds' own energies in a dense film or for a large molecule. The molecule reacts alone, inside the film. A second molecule, a surface, a charge or a radical can lower the barrier greatly. Other reactions, as where H goes to an atom that isn't bonded to M, weren't searched, and may be easier or end lower. These products too may lie lower once they have moved further apart. The top is the path's highest saddle, and the barrier counts from the lowest minimum found before it, which is usually the intact molecule near the bond or bound to M. Its way through the film to that minimum isn't included, and may be the slower step. The potential also proposed other forms of the molecule and of the products near the path's two ends, and the ways between those and the path weren't followed. The energy of reaction is that of the products' lowest form found. Where the film relaxed lower once the gas was taken away, energies count from that. Rates are for one bond, by harmonic transition-state theory, with no tunnelling or back reaction. Only the molecule, M, X and X's own H vibrate, none more softly than 60 cm⁻¹. A prefactor goes with the barrier as given, and so holds the zero-point term. The rate at 1 bar is the rate once there times the chance that a molecule is there, in equilibrium with an ideal gas, and free energies have each gas at 1 bar. The film needn't last at these temperatures.", "search": "The cells have 90 such bonds. The potential searched 24 at random, and 24 more whose tops or products were their cell's lowest in a quicker look at the rest. At the random ones it found a saddle at 14, products that didn't last at 5, no path at 3 and other bonds reacting too or instead at 2. Those counts aren't DFT's.", "summary_eV": {"the lowest top over the free gas": {"r²SCAN+rVV10": 0.71, "r²SCAN": 0.98, "rev-vdW-DF2": 1.12, "PBE0-D3(BJ)": 0.63, "note": "With the gas taken from the path's start, the film relaxes to a form 0.72 eV over its first, so energies over the bare film may be too high by as much, and the barrier off by as much. The path's stretches weren't all joined by saddles' own descents, so it may have a further hump."}, "the barrier at the bond with the lowest top": {"r²SCAN+rVV10": 1.27, "r²SCAN": 1.28, "rev-vdW-DF2": 1.69, "PBE0-D3(BJ)": 1.19, "note": "With the gas taken from the path's start, the film relaxes to a form 0.72 eV over its first, so energies over the bare film may be too high by as much, and the barrier off by as much. The path's stretches weren't all joined by saddles' own descents, so it may have a further hump."}, "the lowest energy of reaction": {"r²SCAN+rVV10": -2.77, "r²SCAN": -2.5, "rev-vdW-DF2": -2.26, "PBE0-D3(BJ)": -2.92}, "a typical top over the free gas": {"r²SCAN+rVV10": 1.68, "r²SCAN": 1.96, "rev-vdW-DF2": 1.77, "PBE0-D3(BJ)": 1.64, "note": "It's over 3 bonds. The potential found a path of this reaction's own at only 14 of 24 random bonds. A doubt at one of them: The path's stretches weren't all joined by saddles' own descents, so it may have a further hump."}, "a typical barrier": {"r²SCAN+rVV10": 2.13, "r²SCAN": 2.14, "rev-vdW-DF2": 2.17, "PBE0-D3(BJ)": 2.11, "note": "It's over 3 bonds. The potential found a path of this reaction's own at only 14 of 24 random bonds. A doubt at one of them: The path's stretches weren't all joined by saddles' own descents, so it may have a further hump."}, "a typical energy of reaction": {"r²SCAN+rVV10": -0.18, "r²SCAN": 0.08, "rev-vdW-DF2": 0.01, "PBE0-D3(BJ)": -0.27, "note": "It's over 3 bonds. The potential found a path of this reaction's own at only 14 of 24 random bonds."}}, "methods_agree_on": {"the sign of the lowest energy of reaction": true, "the sign of a typical energy of reaction": false, "the order of the bonds' tops": false, "the order of their energies of reaction": true}, "bonds": [{"cell": 1, "atoms_M_and_X": [12, 105], "chosen_for": "being typical", "outcome": "The path has one saddle. The barrier counts from another minimum of the molecule's, which lies 0.08 eV under the path's start.", "over_the_free_gas_and_the_bare_film_eV": {"before the top": {"r²SCAN+rVV10": -0.47, "r²SCAN": -0.2, "rev-vdW-DF2": -0.43, "PBE0-D3(BJ)": -0.47}, "top": {"r²SCAN+rVV10": 1.56, "r²SCAN": 1.85, "rev-vdW-DF2": 1.62, "PBE0-D3(BJ)": 1.61}, "products": {"r²SCAN+rVV10": -0.09, "r²SCAN": 0.19, "rev-vdW-DF2": 0.04, "PBE0-D3(BJ)": -0.11}}, "barrier_eV": {"r²SCAN+rVV10": 2.03, "r²SCAN": 2.05, "rev-vdW-DF2": 2.05, "PBE0-D3(BJ)": 2.07}, "r²SCAN+rVV10": {"zero-point_energies_to_add_eV": {"before the top": 0.06, "top": -0.02, "products": 0.16}, "top's_imaginary_wavenumber_with_the_rest_of_the_film_held_per_cm": 626, "bare_film": {"M's_neighbours_Å": "O 1.62, O 1.67, C 1.88, C 1.95", "X's_neighbours_Å": "H 1.10, H 1.10, Si 1.88, Si 1.89", "angles_at_X_from_M_degrees": [106, 107, 120], "distances_Å": {"M–X": 1.88}, "Bader_charges": {"M": 3.0, "X": -1.45}, "gap_at_Γ_eV": {"r²SCAN+rVV10": 4.89, "PBE0-D3(BJ)": 6.67}}, "before the top": {"distances_Å": {"M–X": 1.88, "M–Y": 4.13, "Y–H": 1.32, "X–H": 4.48}, "Bader_charges": {"M": 3.0, "X": -1.47, "Y": -0.44, "H": 0.41}, "Y's_neighbours_Å": "H 1.32", "gap_at_Γ_eV": {"r²SCAN+rVV10": 4.97, "PBE0-D3(BJ)": 6.73}}, "top": {"distances_Å": {"M–X": 2.2, "M–Y": 2.63, "Y–H": 1.7, "X–H": 1.29}, "Bader_charges": {"M": 2.95, "X": -1.23, "Y": -0.62, "H": 0.23}, "gap_at_Γ_eV": {"r²SCAN+rVV10": 4.65, "PBE0-D3(BJ)": 6.41}}, "products": {"distances_Å": {"M–X": 3.44, "M–Y": 2.06, "Y–H": 2.28, "X–H": 1.07}, "Bader_charges": {"M": 3.02, "X": -0.74, "Y": -0.74, "H": 0.04}, "Y's_neighbours_Å": "Si 2.06", "gap_at_Γ_eV": {"r²SCAN+rVV10": 4.92, "PBE0-D3(BJ)": 6.68}}, "atoms_about_M_at_the_top_Å": "Si(M) 0.00 0.00 0.00; O 0.69 0.09 1.45; O -1.39 0.80 0.51; H(H) 1.15 0.73 -1.24; C -0.56 -1.69 -0.73; C(X) 0.14 1.43 -1.66; H -0.40 2.14 -1.03; Cl(Y) 2.54 -0.06 -0.69; Si -2.63 -0.19 0.91; N -1.88 -1.59 1.66; H 1.02 2.04 -1.99; O 1.06 -1.65 -2.81; O -1.81 -0.23 -2.97; Si -0.81 1.03 -3.24; O 0.12 0.66 -4.50; O -1.55 2.42 -3.69", "rates": {"25 °C": {"log10_prefactor_per_s": 13.6, "log10_rate_once_there_per_s": -20.7, "log10_rate_at_1_bar_per_s": -20.9, "its_range_over_the_methods": [-25.4, -20.9], "free_energy_of_reaction_eV": 0.5}, "400 °C": {"log10_prefactor_per_s": 13.0, "log10_rate_once_there_per_s": -2.2, "log10_rate_at_1_bar_per_s": -6.0, "its_range_over_the_methods": [-8.1, -6.0], "free_energy_of_reaction_eV": 1.06}, "900 °C": {"log10_prefactor_per_s": 12.8, "log10_rate_once_there_per_s": 4.1, "log10_rate_at_1_bar_per_s": -0.9, "its_range_over_the_methods": [-2.1, -0.9], "free_energy_of_reaction_eV": 1.78}}}}, {"cell": 1, "atoms_M_and_X": [24, 99], "chosen_for": "being typical", "outcome": "The path has 2 saddles. With the rest of the film held, the reacting atoms have no unstable vibration at the top, so their softest stands in for it, and any rate is rougher.", "over_the_free_gas_and_the_bare_film_eV": {"before the top": {"r²SCAN+rVV10": -0.47, "r²SCAN": -0.2, "rev-vdW-DF2": -0.43, "PBE0-D3(BJ)": -0.47}, "top": {"r²SCAN+rVV10": 1.73, "r²SCAN": 2.0, "rev-vdW-DF2": 1.84, "PBE0-D3(BJ)": 1.7}, "products": {"r²SCAN+rVV10": 0.5, "r²SCAN": 0.75, "rev-vdW-DF2": 0.68, "PBE0-D3(BJ)": 0.36}}, "barrier_eV": {"r²SCAN+rVV10": 2.2, "r²SCAN": 2.2, "rev-vdW-DF2": 2.27, "PBE0-D3(BJ)": 2.17}, "r²SCAN+rVV10": {"zero-point_energies_to_add_eV": {"before the top": 0.05, "top": 0.1, "products": 0.18}, "each_step's_start,_saddle_and_end_over_the_path's_start,_at_the_search's_settings,_eV": [[0.0, 2.08, 0.87], [2.19, 2.23, 1.0]], "bare_film": {"M's_neighbours_Å": "O 1.64, O 1.66, N 1.80, C 1.88", "X's_neighbours_Å": "Si 1.84, Si 1.88, Si 1.95, Si 1.97", "angles_at_X_from_M_degrees": [105, 111, 122], "distances_Å": {"M–X": 1.88}, "Bader_charges": {"M": 3.06, "X": -2.73}, "gap_at_Γ_eV": {"r²SCAN+rVV10": 4.89, "PBE0-D3(BJ)": 6.67}}, "before the top": {"distances_Å": {"M–X": 1.88, "M–Y": 5.42, "Y–H": 1.32, "X–H": 5.9}, "Bader_charges": {"M": 3.06, "X": -2.73, "Y": -0.44, "H": 0.41}, "Y's_neighbours_Å": "H 1.32", "gap_at_Γ_eV": {"r²SCAN+rVV10": 4.97, "PBE0-D3(BJ)": 6.73}}, "top": {"distances_Å": {"M–X": 2.04, "M–Y": 2.24, "Y–H": 2.35, "X–H": 1.11}, "Bader_charges": {"M": 3.05, "X": -1.92, "Y": -0.74, "H": -0.13}, "gap_at_Γ_eV": {"r²SCAN+rVV10": 3.58, "PBE0-D3(BJ)": 5.29}}, "products": {"distances_Å": {"M–X": 2.84, "M–Y": 2.06, "Y–H": 2.84, "X–H": 1.08}, "Bader_charges": {"M": 3.11, "X": -2.13, "Y": -0.74, "H": 0.07}, "Y's_neighbours_Å": "Si 2.06", "gap_at_Γ_eV": {"r²SCAN+rVV10": 4.78, "PBE0-D3(BJ)": 6.55}}, "atoms_about_M_at_the_top_Å": "Si(M) 0.00 0.00 0.00; O 0.38 1.16 -1.13; O -1.14 -1.13 -0.60; N 1.31 -1.26 0.07; C(X) -1.53 1.18 0.65; H(H) -0.71 1.92 0.67; Cl(Y) 1.08 0.87 1.76; Si 1.59 1.02 -2.19; Si -2.00 0.22 2.14; Si -0.80 -2.71 -0.84; Si -3.09 1.69 -0.28; O -3.25 -0.69 1.68; H 0.45 3.87 -0.31; Si -1.03 3.59 1.53; O -2.68 2.73 -1.47; N -4.10 0.31 -0.61; C -0.57 4.25 -0.12; N -2.61 1.41 3.19; O -0.04 3.47 2.75; N -4.10 2.55 0.83; O 1.94 2.42 4.03", "rates": {"25 °C": {"log10_prefactor_per_s": 11.0, "log10_rate_once_there_per_s": -26.1, "log10_rate_at_1_bar_per_s": -26.3, "its_range_over_the_methods": [-30.5, -25.9], "free_energy_of_reaction_eV": 1.13}, "400 °C": {"log10_prefactor_per_s": 11.4, "log10_rate_once_there_per_s": -5.1, "log10_rate_at_1_bar_per_s": -8.8, "its_range_over_the_methods": [-10.8, -8.6], "free_energy_of_reaction_eV": 1.75}, "900 °C": {"log10_prefactor_per_s": 11.5, "log10_rate_once_there_per_s": 2.0, "log10_rate_at_1_bar_per_s": -2.9, "its_range_over_the_methods": [-4.1, -2.8], "free_energy_of_reaction_eV": 2.56}}}, "doubts": ["Some of these results are doubtful; see the notes after them."], "notes_on_the_results": {"doubts": ["The path's stretches weren't all joined by saddles' own descents, so it may have a further hump."]}}, {"cell": 1, "atoms_M_and_X": [35, 107], "chosen_for": "being typical", "no_result": "r²SCAN+rVV10 gave no result here. The search hadn't ended after 240 DFT calculations."}, {"cell": 2, "atoms_M_and_X": [26, 96], "chosen_for": "a low top", "outcome": "The path has 2 saddles.", "over_the_free_gas_and_the_bare_film_eV": {"before the top": {"r²SCAN+rVV10": -0.56, "r²SCAN": -0.29, "rev-vdW-DF2": -0.55, "PBE0-D3(BJ)": -0.57}, "top": {"r²SCAN+rVV10": 0.86, "r²SCAN": 1.14, "rev-vdW-DF2": 0.87, "PBE0-D3(BJ)": 0.94}, "products": {"r²SCAN+rVV10": -0.02, "r²SCAN": 0.22, "rev-vdW-DF2": 0.17, "PBE0-D3(BJ)": -0.07}}, "barrier_eV": {"r²SCAN+rVV10": 1.41, "r²SCAN": 1.44, "rev-vdW-DF2": 1.42, "PBE0-D3(BJ)": 1.51}, "r²SCAN+rVV10": {"zero-point_energies_to_add_eV": {"before the top": 0.05, "top": -0.02, "products": 0.17}, "top's_imaginary_wavenumber_with_the_rest_of_the_film_held_per_cm": 725, "each_step's_start,_saddle_and_end_over_the_path's_start,_at_the_search's_settings,_eV": [[0.0, 1.42, 0.56], [0.56, 1.19, 0.53]], "bare_film": {"M's_neighbours_Å": "O 1.62, N 1.77, C 1.84, C 2.03", "X's_neighbours_Å": "Si 1.85, Si 1.89, Si 1.96, Si 2.03", "angles_at_X_from_M_degrees": [99, 115, 116], "distances_Å": {"M–X": 2.03}, "Bader_charges": {"M": 2.93, "X": -2.69}, "gap_at_Γ_eV": {"r²SCAN+rVV10": 4.34, "PBE0-D3(BJ)": 6.04}}, "before the top": {"distances_Å": {"M–X": 2.02, "M–Y": 3.84, "Y–H": 1.3, "X–H": 3.64}, "Bader_charges": {"M": 2.93, "X": -2.69, "Y": -0.4, "H": 0.38}, "Y's_neighbours_Å": "H 1.30", "gap_at_Γ_eV": {"r²SCAN+rVV10": 4.36, "PBE0-D3(BJ)": 6.05}}, "top": {"distances_Å": {"M–X": 2.28, "M–Y": 3.18, "Y–H": 1.77, "X–H": 1.34}, "Bader_charges": {"M": 2.88, "X": -2.41, "Y": -0.64, "H": 0.29}, "gap_at_Γ_eV": {"r²SCAN+rVV10": 3.97, "PBE0-D3(BJ)": 5.59}}, "products": {"distances_Å": {"M–X": 3.43, "M–Y": 2.12, "Y–H": 3.47, "X–H": 1.09}, "Bader_charges": {"M": 2.98, "X": -2.19, "Y": -0.73, "H": 0.09}, "Y's_neighbours_Å": "Si 2.12", "gap_at_Γ_eV": {"r²SCAN+rVV10": 4.3, "PBE0-D3(BJ)": 6.03}}, "atoms_about_M_at_the_top_Å": "Si(M) 0.00 0.00 0.00; O -0.39 -0.41 1.49; N -1.38 0.85 -0.56; C 1.41 1.01 -0.57; H(H) 1.26 -1.72 0.36; C(X) 0.54 -2.09 -0.71; H 1.02 2.02 -0.73; H 2.24 1.04 0.14; Si -1.56 -1.37 2.10; Si -1.97 0.63 -2.15; Si 2.15 0.24 -2.07; Si -0.26 -1.79 -2.43; Cl(Y) 2.38 -1.30 1.67; O 3.03 -0.94 -1.31; C 0.96 -0.65 -3.28; Si -0.24 -3.61 0.16; Si 2.42 -2.48 -1.26; O 0.98 -4.05 1.14; N 3.24 -3.66 -0.21; H 5.29 -0.74 1.28; H 3.72 -3.26 2.79", "rates": {"25 °C": {"log10_prefactor_per_s": 13.1, "log10_rate_once_there_per_s": -10.8, "log10_rate_at_1_bar_per_s": -10.8, "its_range_over_the_methods": [-13.6, -10.8], "free_energy_of_reaction_eV": 0.6}, "400 °C": {"log10_prefactor_per_s": 12.4, "log10_rate_once_there_per_s": 1.9, "log10_rate_at_1_bar_per_s": -0.8, "its_range_over_the_methods": [-3.0, -0.8], "free_energy_of_reaction_eV": 1.22}, "900 °C": {"log10_prefactor_per_s": 12.3, "log10_rate_once_there_per_s": 6.2, "log10_rate_at_1_bar_per_s": 2.1, "its_range_over_the_methods": [0.8, 2.1], "free_energy_of_reaction_eV": 2.02}}}}, {"cell": 3, "atoms_M_and_X": [19, 99], "chosen_for": "being typical", "outcome": "The path has 2 saddles. The barrier counts from another minimum of the molecule's, which lies 0.02 eV under the path's start.", "over_the_free_gas_and_the_bare_film_eV": {"before the top": {"r²SCAN+rVV10": -0.43, "r²SCAN": -0.13, "rev-vdW-DF2": -0.34, "PBE0-D3(BJ)": -0.45}, "top": {"r²SCAN+rVV10": 1.73, "r²SCAN": 2.04, "rev-vdW-DF2": 1.86, "PBE0-D3(BJ)": 1.63}, "products": {"r²SCAN+rVV10": -0.96, "r²SCAN": -0.68, "rev-vdW-DF2": -0.7, "PBE0-D3(BJ)": -1.06}}, "barrier_eV": {"r²SCAN+rVV10": 2.16, "r²SCAN": 2.17, "rev-vdW-DF2": 2.2, "PBE0-D3(BJ)": 2.07}, "r²SCAN+rVV10": {"zero-point_energies_to_add_eV": {"before the top": 0.05, "top": 0.11, "products": 0.16}, "top's_imaginary_wavenumber_with_the_rest_of_the_film_held_per_cm": 236, "each_step's_start,_saddle_and_end_over_the_path's_start,_at_the_search's_settings,_eV": [[0.0, 1.19, 0.74], [0.74, 2.18, -0.52]], "bare_film": {"M's_neighbours_Å": "O 1.62, O 1.66, C 1.87, C 2.02", "X's_neighbours_Å": "Si 1.88, Si 1.88, Si 1.89, Si 2.02", "angles_at_X_from_M_degrees": [100, 110, 122], "distances_Å": {"M–X": 2.02}, "Bader_charges": {"M": 2.97, "X": -2.73}, "gap_at_Γ_eV": {"r²SCAN+rVV10": 4.68, "PBE0-D3(BJ)": 6.46}}, "before the top": {"distances_Å": {"M–X": 2.0, "M–Y": 3.87, "Y–H": 1.39, "X–H": 3.75}, "Bader_charges": {"M": 2.96, "X": -2.73, "Y": -0.53, "H": 0.48}, "Y's_neighbours_Å": "H 1.39", "gap_at_Γ_eV": {"r²SCAN+rVV10": 4.77, "PBE0-D3(BJ)": 6.55}}, "top": {"distances_Å": {"M–X": 3.76, "M–Y": 2.27, "Y–H": 3.07, "X–H": 2.2}, "Bader_charges": {"M": 3.1, "X": -2.74, "Y": -0.76, "H": 0.64}, "other_bonds_changed": {"made": {"Si(M)–N": 1, "O–H(H)": 1}}, "gap_at_Γ_eV": {"r²SCAN+rVV10": 3.15, "PBE0-D3(BJ)": 4.66}}, "products": {"distances_Å": {"M–X": 3.76, "M–Y": 2.27, "Y–H": 3.96, "X–H": 1.11}, "Bader_charges": {"M": 3.11, "X": -2.2, "Y": -0.76, "H": 0.07}, "Y's_neighbours_Å": "Si 2.27", "other_bonds_changed": {"made": {"Si(M)–N": 1}}, "gap_at_Γ_eV": {"r²SCAN+rVV10": 4.48, "PBE0-D3(BJ)": 6.17}}, "atoms_about_M_at_the_top_Å": "Si(M) 0.00 0.00 0.00; O 0.80 0.14 -1.38; O 0.09 1.26 1.15; N -0.75 -1.56 0.62; C -1.81 0.56 -0.38; H(H) 0.44 2.05 0.62; Cl(Y) 1.96 -0.60 0.98; H -0.35 -1.97 1.48; Si -2.38 -0.58 0.88; Si 0.90 -1.05 -2.48; Si -1.36 1.79 2.07; Si -2.42 2.33 -0.30; H 2.98 2.11 -0.41; C(X) 0.19 3.66 -0.84; N -1.76 3.14 1.15; H 2.03 -1.86 2.69; O 0.78 3.59 1.87; Si -0.38 4.12 0.77; O -2.34 3.15 -1.68; H 4.07 -1.14 0.79; Si -0.94 3.85 -2.20; Si 1.88 4.14 -1.15; O -0.38 3.29 -3.63; C 2.40 5.27 0.36; O 1.81 4.92 -2.64; N -0.56 5.80 1.11; O -1.51 5.36 -2.57", "rates": {"25 °C": {"log10_prefactor_per_s": 11.3, "log10_rate_once_there_per_s": -25.3, "log10_rate_at_1_bar_per_s": -26.1, "its_range_over_the_methods": [-31.2, -24.3], "free_energy_of_reaction_eV": -0.37}, "400 °C": {"log10_prefactor_per_s": 12.1, "log10_rate_once_there_per_s": -4.1, "log10_rate_at_1_bar_per_s": -8.7, "its_range_over_the_methods": [-11.0, -7.9], "free_energy_of_reaction_eV": 0.24}, "900 °C": {"log10_prefactor_per_s": 12.3, "log10_rate_once_there_per_s": 3.0, "log10_rate_at_1_bar_per_s": -2.7, "its_range_over_the_methods": [-4.0, -2.3], "free_energy_of_reaction_eV": 1.01}}}}, {"cell": 3, "atoms_M_and_X": [27, 108], "chosen_for": "low products", "outcome": "The path has one saddle.", "over_the_free_gas_and_the_bare_film_eV": {"before the top": {"r²SCAN+rVV10": -0.56, "r²SCAN": -0.3, "rev-vdW-DF2": -0.57, "PBE0-D3(BJ)": -0.57}, "top": {"r²SCAN+rVV10": 1.26, "r²SCAN": 1.58, "rev-vdW-DF2": 1.36, "PBE0-D3(BJ)": 1.27}, "products": {"r²SCAN+rVV10": -2.77, "r²SCAN": -2.5, "rev-vdW-DF2": -2.26, "PBE0-D3(BJ)": -2.92}}, "barrier_eV": {"r²SCAN+rVV10": 1.83, "r²SCAN": 1.88, "rev-vdW-DF2": 1.93, "PBE0-D3(BJ)": 1.84}, "r²SCAN+rVV10": {"zero-point_energies_to_add_eV": {"before the top": 0.05, "top": -0.02, "products": 0.17}, "top's_imaginary_wavenumber_with_the_rest_of_the_film_held_per_cm": 611, "bare_film": {"M's_neighbours_Å": "O 1.65, O 1.68, N 1.76, C 1.98", "X's_neighbours_Å": "H 1.10, H 1.11, Si 1.98, Si 1.98", "angles_at_X_from_M_degrees": [97, 109, 140], "distances_Å": {"M–X": 1.98}, "Bader_charges": {"M": 3.04, "X": -1.33}, "gap_at_Γ_eV": {"r²SCAN+rVV10": 4.68, "PBE0-D3(BJ)": 6.46}}, "before the top": {"distances_Å": {"M–X": 1.97, "M–Y": 4.01, "Y–H": 1.3, "X–H": 4.4}, "Bader_charges": {"M": 3.04, "X": -1.33, "Y": -0.36, "H": 0.36}, "Y's_neighbours_Å": "H 1.30", "gap_at_Γ_eV": {"r²SCAN+rVV10": 4.69, "PBE0-D3(BJ)": 6.48}}, "top": {"distances_Å": {"M–X": 2.27, "M–Y": 2.89, "Y–H": 1.5, "X–H": 1.54}, "Bader_charges": {"M": 3.0, "X": -1.17, "Y": -0.55, "H": 0.33}, "other_bonds_changed": {"made": {"Si–Cl(Y)": 1}}, "gap_at_Γ_eV": {"r²SCAN+rVV10": 4.48, "PBE0-D3(BJ)": 6.24}}, "products": {"distances_Å": {"M–X": 3.58, "M–Y": 2.04, "Y–H": 2.71, "X–H": 1.09}, "Bader_charges": {"M": 3.16, "X": -0.81, "Y": -0.76, "H": 0.02}, "Y's_neighbours_Å": "Si 2.04", "gap_at_Γ_eV": {"r²SCAN+rVV10": 4.77, "PBE0-D3(BJ)": 6.56}}, "atoms_about_M_at_the_top_Å": "Si(M) 0.00 0.00 0.00; O 1.35 -0.11 0.87; O -0.34 -1.37 -0.84; N 0.27 1.28 -1.12; H(H) -1.92 0.26 0.56; C(X) -1.17 0.34 1.91; H -0.34 -0.21 2.37; Cl(Y) -2.83 -0.06 -0.59; H -2.01 -0.36 2.09; Si 1.55 2.41 -0.70; H -2.16 -0.13 -3.21; Si -1.52 1.75 3.25; O -3.49 2.11 0.96; Si -4.67 1.17 0.25; O -1.35 0.96 4.70; N -5.45 0.50 -1.14", "rates": {"25 °C": {"log10_prefactor_per_s": 12.9, "log10_rate_once_there_per_s": -18.0, "log10_rate_at_1_bar_per_s": -18.0, "its_range_over_the_methods": [-21.0, -18.0], "free_energy_of_reaction_eV": -2.19}, "400 °C": {"log10_prefactor_per_s": 12.2, "log10_rate_once_there_per_s": -1.5, "log10_rate_at_1_bar_per_s": -4.0, "its_range_over_the_methods": [-6.4, -4.0], "free_energy_of_reaction_eV": -1.64}, "900 °C": {"log10_prefactor_per_s": 12.0, "log10_rate_once_there_per_s": 4.1, "log10_rate_at_1_bar_per_s": 0.2, "its_range_over_the_methods": [-1.2, 0.2], "free_energy_of_reaction_eV": -0.93}}}}, {"cell": 3, "atoms_M_and_X": [36, 108], "chosen_for": "a low top", "outcome": "The path has one saddle. The barrier counts from another minimum of the molecule's, which lies 0.73 eV under the path's start. That minimum was found close by in another search, which may not be among these runs.", "over_the_free_gas_and_the_bare_film_eV": {"before the top": {"r²SCAN+rVV10": -0.56, "r²SCAN": -0.3, "rev-vdW-DF2": -0.57, "PBE0-D3(BJ)": -0.57}, "top": {"r²SCAN+rVV10": 0.71, "r²SCAN": 0.98, "rev-vdW-DF2": 1.12, "PBE0-D3(BJ)": 0.63}, "products": {"r²SCAN+rVV10": -2.76, "r²SCAN": -2.49, "rev-vdW-DF2": -2.24, "PBE0-D3(BJ)": -2.91}}, "barrier_eV": {"r²SCAN+rVV10": 1.27, "r²SCAN": 1.28, "rev-vdW-DF2": 1.69, "PBE0-D3(BJ)": 1.19}, "r²SCAN+rVV10": {"zero-point_energies_to_add_eV": {"before the top": 0.05, "top": 0.13, "products": 0.16}, "top's_imaginary_wavenumber_with_the_rest_of_the_film_held_per_cm": 171, "bare_film": {"M's_neighbours_Å": "O 1.64, O 1.66, O 1.67, C 1.98", "X's_neighbours_Å": "H 1.10, H 1.11, Si 1.98, Si 1.98", "angles_at_X_from_M_degrees": [101, 102, 140], "distances_Å": {"M–X": 1.98}, "Bader_charges": {"M": 3.09, "X": -1.33}, "gap_at_Γ_eV": {"r²SCAN+rVV10": 4.68, "PBE0-D3(BJ)": 6.46}}, "before the top": {"distances_Å": {"M–X": 1.98, "M–Y": 5.34, "Y–H": 1.3, "X–H": 4.4}, "Bader_charges": {"M": 3.09, "X": -1.33, "Y": -0.36, "H": 0.36}, "Y's_neighbours_Å": "H 1.30", "gap_at_Γ_eV": {"r²SCAN+rVV10": 4.69, "PBE0-D3(BJ)": 6.48}}, "top": {"distances_Å": {"M–X": 3.85, "M–Y": 4.19, "Y–H": 3.23, "X–H": 1.09}, "Bader_charges": {"M": 3.16, "X": -0.82, "Y": -0.78, "H": 0.04}, "gap_at_Γ_eV": {"r²SCAN+rVV10": 1.66, "PBE0-D3(BJ)": 3.28}}, "products": {"distances_Å": {"M–X": 4.65, "M–Y": 2.02, "Y–H": 3.07, "X–H": 1.1}, "Bader_charges": {"M": 3.19, "X": -0.74, "Y": -0.76, "H": 0.0}, "Y's_neighbours_Å": "Si 2.02", "gap_at_Γ_eV": {"r²SCAN+rVV10": 4.74, "PBE0-D3(BJ)": 6.52}}, "atoms_about_M_at_the_top_Å": "Si(M) 0.00 0.00 0.00; O 0.32 -1.02 1.14; O -1.44 0.49 -0.35; O 0.94 0.98 -0.80; H -1.24 2.59 0.56; Si 2.04 2.10 -0.20; O -2.35 -1.63 0.79; O 2.60 1.13 0.96; H 0.60 -2.00 -2.19; O -1.72 -0.22 -2.80; H 0.00 -1.05 -3.60; C(X) 0.34 -2.02 -3.26; Cl(Y) 1.18 -3.93 -0.83; H(H) -0.45 -2.77 -3.36; Si -2.84 -1.12 -3.59; Si 1.81 -2.42 -4.25; O 3.16 -2.52 -3.33; H 0.64 -5.31 0.59; N 2.20 -1.08 -5.29; O 1.50 -3.70 -5.20", "rates": {"25 °C": {"log10_prefactor_per_s": 11.3, "log10_rate_once_there_per_s": -10.2, "log10_rate_at_1_bar_per_s": -10.2, "its_range_over_the_methods": [-17.2, -8.9], "free_energy_of_reaction_eV": -2.18}, "400 °C": {"log10_prefactor_per_s": 12.1, "log10_rate_once_there_per_s": 2.6, "log10_rate_at_1_bar_per_s": 0.1, "its_range_over_the_methods": [-3.0, 0.7], "free_energy_of_reaction_eV": -1.64}, "900 °C": {"log10_prefactor_per_s": 12.3, "log10_rate_once_there_per_s": 6.8, "log10_rate_at_1_bar_per_s": 2.9, "its_range_over_the_methods": [1.1, 3.2], "free_energy_of_reaction_eV": -0.93}}}, "doubts": ["Some of these results are doubtful; see the notes after them."], "notes_on_the_results": {"doubts": ["With the gas taken from the path's start, the film relaxes to a form 0.72 eV over its first, so energies over the bare film may be too high by as much, and the barrier off by as much.", "The path's stretches weren't all joined by saddles' own descents, so it may have a further hump."]}}], "run_times": ["r²SCAN+rVV10 relaxation of the film alone, in VASP, 3 runs (122 atoms): 182 to 243 s each on 16 vCPUs (AMD EPYC, Intel Xeon).", "a search for the reaction's paths with the learned potential PET-MAD and D3(BJ), 3 runs (124 atoms): 5,603 to 9,582 s each on 8 vCPUs (AMD EPYC).", "r²SCAN+rVV10 search for the saddle and its two sides, in VASP, with the learned potential PET-MAD choosing the steps, 7 runs (124 atoms): 1,768 to 15,099 s each on 16 vCPUs (AMD EPYC, Intel Xeon).", "r²SCAN+rVV10 relaxation of the products, in VASP, with the learned potential PET-MAD choosing the steps, 7 runs (124 atoms): 193 to 404 s each on 16 vCPUs (AMD EPYC, Intel Xeon).", "single points in r²SCAN+rVV10, then rev-vdW-DF2, then r²SCAN, then PBE0-D3(BJ), in VASP, 21 runs (2 to 124 atoms): 176 to 2,064 s each on 16 vCPUs (AMD EPYC, Intel Xeon).", "r²SCAN+rVV10 vibrations of the reacting atoms, by finite differences, in VASP, 24 runs (122 to 124 atoms): 637 to 2,365 s each on 16 vCPUs (AMD EPYC, Intel Xeon).", "r²SCAN+rVV10 single points with no spin, opposed spins and as a triplet, in VASP, 12 runs (124 atoms): 472 to 821 s each on 16 vCPUs (AMD EPYC, Intel Xeon).", "r²SCAN+rVV10 relaxation of the film once the gas is taken out, in VASP, with the learned potential PET-MAD choosing the steps, 6 runs (122 atoms): 211 to 318 s each on 16 vCPUs (AMD EPYC, Intel Xeon).", "r²SCAN+rVV10 relaxation and vibrations of the free gas, in VASP (2 atoms): 303 s on 16 vCPUs (Intel Xeon)."]}